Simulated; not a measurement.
{"formula": "La2CuIn", "space_group": "P4/mmm", "property": "relaxed structure and formation energy", "method": {"name": "r²SCAN", "program": "dft", "known_error": "On alloys and other crystals with few anions or none in our tests, it missed measured formation enthalpies by 0.05 eV per atom and volumes by 1.5% on average. Its competing phases and elements may have used any of our builds. Put on one zero, their energies agreed within 0.13 meV per atom in nine of ten, but about one magnetic run in fifty ended in another state."}, "notes": ["A learned potential took the relaxation's first steps, and DFT finished it. No distortion of lower symmetry was looked for, except any that an order of spins or orbitals brings, so the crystal may be unstable against one.", "The hull is built from a list of measured and predicted phases of these elements, in the same method. Most of those were relaxed by a learned potential and then loosely by DFT, which in a few left the potential's cell as it was.", "In our tests the cohesive energies of 22 transition metals missed by 0.4 eV per atom on average, and a compound carries its elements' errors in proportion.", "The states at the Fermi level are averaged over about 0.1 eV.", "The formation energy is relative to double hcp La, fcc Cu and tetragonal In.", "Our list of phases has no other structure of this formula, so none was compared."], "caution": "Some of these results are doubtful; see the notes after them.", "structure": {"cell": {"a": 3.719, "c": 7.953}, "sites": [["La", "2g", 0, 0, 0.2225], ["Cu", "1c", 0.5, 0.5, 0], ["In", "1d", 0.5, 0.5, 0.5]], "relaxed_in": "r²SCAN", "before_relaxation": {"source": "a guess, made by putting other elements into a structure that a learned potential had relaxed, and scaling its cell", "space_group": "P4/mmm", "cell": {"a": 3.704, "c": 8.03}, "sites": [["La", "2g", 0, 0, 0.2271], ["Cu", "1c", 0.5, 0.5, 0], ["In", "1d", 0.5, 0.5, 0.5]]}}, "values": {"formation_energy_eV_per_atom": -0.364, "energy_above_hull_meV_per_atom": 65, "cohesive_energy_eV_per_atom": 3.9, "band_gap_eV": 0.0, "states_at_fermi_level_per_eV_per_atom": 0.8, "unenhanced_sommerfeld_coefficient_mJ_per_K2_per_mol_of_atoms": 1.9, "density_g_per_cm3": 6.89, "volume_Å3_per_atom": 27.5, "magnetic_order": "ferromagnetic", "kind_of_order_is_decided_in_this_method": false, "net_moment_μB_per_formula_unit": 0.51, "dimensions_of_bonding": 3, "is_polar": false, "nearest_neighbours_Å": {"La–Cu": 3.17, "La–In": 3.43}, "neighbours": {"La": "4 Cu at 3.17 Å, 4 In at 3.43 Å and 5 La (1 at 3.54 and 4 at 3.72 Å)", "Cu": "8 La at 3.17 Å [cube]", "In": "8 La at 3.43 Å and 4 In at 3.72 Å"}, "shortest_distances_of_other_pairs_Å": {"Cu–Cu": 3.72, "Cu–In": 3.98}, "lowest_mixture_of_other_formulas": [{"formula": "La5In3", "space_group": "I4/mcm", "share_of_atoms": 0.5, "formation_energy_eV_per_atom": -0.547, "structure_is_by_analogy": true}, {"formula": "LaCu2", "space_group": "P6/mmm", "share_of_atoms": 0.375, "formation_energy_eV_per_atom": -0.195, "structure_is_from": "the Materials Project"}, {"formula": "LaIn", "space_group": "I4/mmm", "share_of_atoms": 0.125, "formation_energy_eV_per_atom": -0.66, "structure_is_from": "our own calculations"}], "energy_above_that_mixture_meV_per_atom": 65}, "notes_on_the_results": {"notes": ["The magnetic order is undecided, since a rougher run with opposed spins, which are slight within the atomic spheres, ended near or below parallel spins and wasn't followed up. DFT often gives a metal weak moments that the real one lacks, so this one's may not be real."]}, "run_times": {"relaxation_and_ground_state": ["The learned potential PET-MAD, first guess at the structure, which DFT may not use (4 atoms): 16 s on 4 vCPUs (AMD EPYC).", "r²SCAN single point, 10 runs: from 6 s (4 atoms, 294 k-points, light settings) to 27 s (8 atoms, 147 k-points, spin-polarised, light settings) on 4 vCPUs (AMD EPYC), summing to 2.4 min.", "r²SCAN relaxation (4 atoms, 384 k-points, spin-polarised, 4 steps): 23 s on 4 vCPUs (AMD EPYC).", "r²SCAN relaxation, 2 runs (4 atoms, 1,960 k-points): 14 s (5 steps) and 26 s (spin-polarised, 4 steps) on 16 vCPUs (AMD EPYC).", "r²SCAN single point with band energies (4 atoms, 1,960 k-points, bands at 205 k-points, spin-polarised): 16 s on 16 vCPUs (AMD EPYC).", "Together these used 27 vCPU-minutes."]}}